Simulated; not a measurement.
{"formula": "La3Ag2In", "space_group": "P4/mmm", "property": "optical response and colour of a metal", "method": {"name": "r²SCAN", "program": "dft", "known_error": "In our tests on 21 metals, its reflectance near 633 nm missed the measured one by 4 percentage points in the median, but by 19 to 28 in copper, TiN and AuAl₂, and in an earlier test by 38 in VN."}, "notes": ["The spectrum is that of independent particles, without local fields or spin–orbit coupling. The free electrons' damping isn't calculated, but taken as 0.1 eV. The transitions between bands are smeared by 0.1 eV, and their lifetimes, which would smooth peaks and dips, are left out.", "A reflectance is a flat surface's at normal incidence, and the colour is that of its mirror reflection in daylight. They and ε are means over polarisations. The film is free-standing and has that mean ε, and the sunlight is AM1.5G. The sphere is far smaller than the wavelength, and a value for a range is a mean over photon energy.", "r²SCAN puts the filled d bands of Ag too high, so any transitions from them begin too low, in a true metal by some tenths of an eV. r²SCAN misplaces the f levels of La, so the transitions from or to them are unreliable.", "The lowest plasmon is taken as the first energy at which ε₁ rises through zero with an ε₂ under 2, or under 5 if that zero is sharp. The strongest peak of energy loss can lie far higher. Over 8 eV ε₁ often grazes zero, so the plasmon can be many eV wide, and another zero could have counted. Its energy hasn't been tested against measurement."], "values": {"unscreened_plasma_energy_of_free_electrons_eV": 3.58, "least_unscreened_plasma_energy_over_polarisations_eV": 3.47, "polarisation_of_plasmon_and_onset": "none, as they are those of the mean ε", "lowest_plasmon_eV": 10.78, "interband_onset_eV": null, "reflectance_percent": {"450 nm": 50, "550 nm": 55, "633 nm": 55, "650 nm": 56}, "permittivity_at_633_nm": {"ε1": -4.0, "ε2": 15}, "interband_ε2": {"0.5 eV": 51, "0.75 eV": 35, "1 eV": 33, "1.25 eV": 30, "1.5 eV": 23, "2 eV": 15, "3 eV": 8.9, "5 eV": 5.4}, "plasmonic_quality_−ε1/ε2_at_633_nm": 0.26, "colour_CIELAB": {"L*": 79, "a*": -3, "b*": 4, "C*": 5}, "sunlight_absorbed_by_an_opaque_piece_percent": 41, "daylight_through_a_10_nm_film_percent": 29, "width_of_hyperbolic_range_eV": 0.0, "absorption_of_a_small_sphere_in_water_um2_per_um3": {"400 to 700 nm": 23, "700 to 1350 nm": 5.7}, "mean_interband_ε2_from_800_to_2500_nm": 33}, "structure": {"cell": {"a": 3.828, "c": 11.806}, "sites": [["La", "1a", 0, 0, 0], ["La", "2g", 0, 0, 0.3235], ["Ag", "2h", 0.5, 0.5, 0.1596], ["In", "1d", 0.5, 0.5, 0.5]], "relaxed_in": "r²SCAN", "starting_structure": "a calculated one from the Alexandria database"}, "ground_state": {"method": "r²SCAN", "program": "dft", "energy_above_hull_meV_per_atom": 17, "magnetic_order": "none"}, "notes_on_the_results": {"notes": ["The free electrons' plasma energy is 3.58 eV (3.6 across c and 3.5 along c). With the transitions between bands, the lowest plasmon lies at 10.78 eV, where the mean ε₁ rises through zero and ε₂, with the free electrons' part, is 0.52.", "The mean ε₂ of the transitions between bands is already over 1 at 0.3 eV, the lowest energy that is looked at, so no onset is given. A clear window, in which it stays under 1 just above the plasmon, is looked for only where the plasmon lies under 5 eV.", "At 633 nm, depending on the polarisation, it reflects 54% across c and 57% along c, a contrast of 2 points by the unrounded values.", "The absorption of a small sphere of it in water has no strong, clear peak between 0.5 and 5 eV, but rises to 75 μm² per μm³ by 5 eV. The sphere's plasmon needs ε₁ near −3.5 and a small ε₂.", "From 3.89 eV to 4.15 eV, ε₁ is negative for one polarisation and positive for another, and that is the widest of several such stretches. But to count as hyperbolic it has to be larger in size than ε₂ in both, and no such range is 0.05 eV wide. Within that stretch it comes nearest at 4.04 eV, where ε is −1.0 + 6.2i across c and 0.54 + 6.4i along c."]}, "run_times": {"this_property": ["r²SCAN single point with independent-particle optics (6 atoms, 384 k-points, 192-point k-mesh for the optics, 129 bands, k·p interpolation between the k-points): 67 s on 4 vCPUs (AMD EPYC)."]}}